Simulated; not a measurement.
{"formula": "NdMoO4Br", "space_group": "P-1", "property": "point defect", "of": {"defect": "Nb on Mo's site", "site": ["Mo", "2i", 0.2745, 0.5895, 0.6314]}, "method": {"name": "r²SCAN supercell at one k-point, searched from several starting structures in PBEsol, relaxed in VASP, given its energies by single points in our DFT code, corrected for its size, and set against HSE06's band edges", "program": "VASP 6.6.1 for the supercells' structures, with our DFT code for their energies, our DFT code for the band edges and the permittivity, and pydefect 0.10.1 for the correction", "known_error": "Twenty-four acceptors' levels were 0.26 eV from measured ones on average, and mostly too deep, and localised holes were up to 0.8 eV too deep; formation energies were 0.5 eV off for Schottky and Frenkel pairs, nearly all in halides, and a like calculation of neutral oxygen vacancies was 0.8 eV off. All those tests but the oxygen vacancies' had VASP's energies for the supercells, and not our DFT code's. The cells weren't relaxed again in our DFT code, which would usually change the energies only slightly. A capture's relaxation and emission peak are more sensitive to that."}, "notes": ["Charges from +1 to −1 were calculated, in a supercell of 56 atoms whose images lie 10.0 Å apart. There, at one mean-value k-point, away from Γ, VASP relaxed eleven defect structures with PBEsol, and then, with r²SCAN, the best at each charge that the defect held. A relaxation stops, often at its first step in the second functional, once it is predicted to gain under 4 meV more in the first or 8 meV in the second, and that gain is counted. One that runs out of steps may have up to 50 meV left. The size correction (after Kumagai and Oba) uses a static permittivity of 8.5 to 10.4 by axis. Of two sites it is on the one that is lowest at a charge of −1, by 0.07 eV in PBEsol. Its other charges were started only there, and on another site its levels may differ.", "Aligned by the mean electrostatic potential, HSE06's valence-band top lies 0.41 eV below r²SCAN's, and its conduction-band bottom 0.33 eV above r²SCAN's, whose gap is 2.32 eV with the supercell's settings. The 4f electrons of Nd are held in the core, so any band edge, level or trapping that they would bring is left out. Unless it is said below, a deep level stays put while those edges move, so its depth changes by that edge's shift.", "The competing phases have Nd only as trivalent, so a real phase with another valence could raise the defect's least cost.", "Where Nb has a partly filled d or f shell, its levels are less sure, since r²SCAN misplaces such a shell.", "Only the nearest neighbours are listed, so longer bonds may be left out. In such a compound of Mo, HSE06's gap may be too wide as well as too narrow, and the levels' depths err with it. The edges' error also passes into the formation energies of charged states, and of those with a shallow or localised carrier.", "The remaining notes are on the crystal's structure and ground state.", "Nd is calculated as trivalent, with its 4f electrons held in the core, so their moment and levels are left out. Its PAW file is pslibrary's, regenerated with an added f projector that was set by agreement with VASP.", "The gap in r²SCAN is usually too narrow, but the 4f levels that are left out, above all Pr's and Tb's, can really lie inside a wide gap, and make the real one narrower still."], "caution": "Some of these results are doubtful; see the notes after them.", "values": {"host_band_gap_eV": 3.06, "stable_charges": [0, -1], "further_charges_may_be_stable": true, "transition_levels": [{"charges": "0/-1", "above_valence_band_eV": 1.06, "below_conduction_band_eV": 2.01, "kind": "hole localised at the defect"}], "formation_energy_with_fermi_level_at_valence_band_top_eV": {"0": 1.96, "-1": 3.02}, "formation_energy_with_fermi_level_in_mid_gap_eV": 1.49, "growth_for_these_energies": {"favours_the_defect": "most", "chemical_potentials_from_elements_at_0_K_eV": {"Nb": -4.41, "Mo": -1.31}, "in_equilibrium_with": ["Br₂ gas at 1000 K and 1 bar", "solid NdNbO₄ from the Materials Project"]}, "unpaired_electrons": {"0": 1, "-1": 0}, "capture_of_a_carrier": {"charge_before": 0, "captures": "electron", "zero_phonon_line_eV": 2.01, "relaxation_energy_eV": 1.04, "mean_phonon_energy_meV": 24, "huang_rhys_factor": 44.3, "classical_barrier_to_nonradiative_capture_eV": 0.22, "emission_peak_if_radiative_eV": 0.96, "emission_width_at_300_K_eV": 0.57}}, "structure": {"cell": {"a": 6.975, "b": 7.435, "c": 11.295, "alpha": 106.49, "beta": 106.85, "gamma": 92.25}, "sites": [["Nd", "2i", 0.1032, 0.3577, 0.2319], ["Nd", "2i", 0.1428, 0.1256, 0.731], ["Mo", "2i", 0.2343, 0.8191, 0.1341], ["Mo", "2i", 0.2745, 0.5895, 0.6314], ["O", "2i", 0.109, 0.021, 0.1794], ["O", "2i", 0.1246, 0.6628, 0.1994], ["O", "2i", 0.1635, 0.7932, 0.6972], ["O", "2i", 0.1761, 0.7326, 0.9652], ["O", "2i", 0.1815, 0.509, 0.4612], ["O", "2i", 0.19, 0.4295, 0.7025], ["O", "2i", 0.4629, 0.3683, 0.3218], ["O", "2i", 0.4957, 0.8685, 0.2066], ["Br", "2i", 0.2449, 0.0338, 0.4827], ["Br", "2i", 0.3056, 0.288, 0.0196]], "relaxed_in": "r²SCAN", "starting_structure": "a calculated one from the Materials Project"}, "ground_state": {"method": "r²SCAN", "program": "our DFT code", "energy_above_hull_meV_per_atom": 0, "magnetic_order_without_4f_moments": "none"}, "notes_on_the_results": {"notes": ["The formation energies and levels are from single points in our DFT code with r²SCAN, at the same k-point, on the structures that VASP relaxed: the perfect cell's and the defect's at charges of +1 and −1, and also as the trapped hole distorts it. The elements' energies are our DFT code's too, as the chemical potentials are. The structures, the spins, the orbitals that decide which states count and the relaxation that follows a capture are VASP's. So are r²SCAN's own gap and band edges above, and the energy by which the perfect crystal traps a carrier, which therefore compares only roughly with the energies here. Our DFT code holds the 4f electrons of Nd in the core too, with an f projector that was set by agreement with VASP.", "At the level (0/−1) the hole is localised on a pair of Br that were 3.57 Å apart. Its energy is taken from the orbital that it empties, in the distorted cell with that orbital filled, since r²SCAN would spread it out, and moves with the valence-band top from r²SCAN to HSE06. It isn't known whether the defect can turn positive, since no starting structure put a second hole into the first one's distortion.", "At a charge of −1, it has 4 O at 1.84 to 1.90 Å, where Mo had 4 O at 1.74 to 1.80 Å. At a charge of 0 the defect has the localised hole. It is shared by two Br, which close from 3.57 to 3.04 Å and hold 43% of its orbital each.", "At a charge of 0 the defect can capture an electron from the conduction-band bottom, which frees 2.01 eV. The atoms then move, by 7.0 amu^½ Å in mass-weighted distance, and give 1.04 eV to phonons, so the emission peaks at 0.96 eV. Of that relaxation, 0.30 eV is the correction for the cell's size, mostly for the ions' polarisation beyond it. The motion and its forces are only those within the cell. By the forces that set off that motion, the phonons' mean energy is 24 meV, and so the Huang–Rhys factor is 44. That makes the band 0.37 eV wide at half its height in the cold, and 0.57 eV at 300 K. The two states' parabolas cross 0.22 eV up, which is the classical barrier to capture without light. Any error in HSE06's gap passes into these energies. Stiff modes rule the phonons' mean energy, so the Huang–Rhys factor is a lower bound. This isn't the light of a transition within Nb's own d or f shells, which wasn't calculated. The electron is taken from its band's edge, though by this method it first traps itself in this crystal, by 0.67 eV, which would lower the zero-phonon line by as much. In our tests in GaN, this method's emission peaks were 0.15 to 0.9 eV too low.", "These further numbers aren't settled. A state at a charge of +1 isn't counted, since this method can't put a further, loosely held hole on the same footing as the trapped first one. If it is counted, then by r²SCAN's own states, at +1 and −1, without the trapped one, (+1/−1) lies 0.34 eV above the valence-band top.", "By this method a hole also traps itself in the perfect crystal, by 0.77 eV, so no more than the rest of its depth binds it to the defect.", "Br₂ and O₂ are taken as no richer than at 1000 K and 1 bar, and all else is at 0 K. With the Fermi level less than 0.04 eV below the conduction-band bottom its energy is below zero, so it would form until it had pushed the Fermi level back.", "Another form of this crystal is 2 meV per atom lower, so this one may be unstable to a distortion that this supercell can't hold."]}, "run_times": {"this_property": ["Our DFT code, r²SCAN single point (28 atoms, 24 k-points): 8 s on 16 vCPUs (AMD EPYC).", "Our DFT code, HSE06 single point with band energies (28 atoms, 24 k-points, bands at 3 k-points): 5.3 min on 32 vCPUs (Intel Xeon).", "Our DFT code, r²SCAN single point with band energies (28 atoms, 48 k-points, bands at 4 k-points): 14 s on 16 vCPUs (AMD EPYC).", "Our DFT code, r²SCAN DFPT Γ-point phonons, permittivity and Born charges with their ground state (28 atoms, 36 k-points, 144-point k-mesh for the field's response in a reduced basis): 98 min on 16 vCPUs (AMD EPYC).", "pydefect, finite-size charge corrections, 19 runs: 2 to 4 s each on 4 vCPUs, summing to 45 s.", "Our DFT code, r²SCAN single point, 4 runs (56 atoms, 1 k-point): from 6 s to 38 s (charged cell) on 16 vCPUs (Intel Xeon), summing to 61 s.", "Our DFT code, r²SCAN single point with band energies (28 atoms, 48 k-points, bands at 12 k-points): 18 s on 16 vCPUs (Intel Xeon).", "Its runs, timed or not, include those on the perfect crystal, and any on an element, but not those behind its hull of competing phases."]}}